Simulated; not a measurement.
{"formula": "Ti2PdZn", "space_group": "I4/mmm", "property": "plasma frequency and Fermi velocity", "method": {"name": "r²SCAN", "program": "The DFT code and BoltzTraP2 26.3.1", "known_error": "In our tests on 28 metals, its plasma frequencies missed the measured ones by 13% in the median and were mostly too high, most of all in the magnets Fe and FeSn, at 1.7 and 2.6 times the measured."}, "notes": ["BoltzTraP2 interpolated the bands from 165 irreducible k-points. The sums over the Fermi surface are at 300 K, without spin–orbit coupling. The plasma frequency is Drude's, unscreened. All electrons are taken to have one mean free path λ, which isn't calculated. Correlations that make electrons heavier are left out.", "These are the figures of the magnetic order that is given, and can change much with that order.", "The remaining notes are on the crystal's structure and ground state.", "r²SCAN can give a metal moments that are too large, or that the real one lacks, and can choose the wrong order."], "values": {"plasma_frequency_eV": 5.35, "rms_fermi_velocity_1e5_m_per_s": 4.63, "resistivity_times_mean_free_path_1e-16_ohm_m2": 8.46, "lowest_plasma_frequency_eV": 5.24, "highest_plasma_frequency_eV": 5.4, "resistivity_times_mean_free_path_along_best_axis_1e-16_ohm_m2": 8.0, "resistivity_times_mean_free_path_along_worst_axis_1e-16_ohm_m2": 9.56}, "structure": {"cell": {"a": 3.931, "c": 7.992}, "sites": [["Ti", "4d", 0, 0.5, 0.25], ["Pd", "2a", 0, 0, 0], ["Zn", "2b", 0, 0, 0.5]], "relaxed_in": "r²SCAN", "starting_structure": "a calculated one from the Open Quantum Materials Database"}, "ground_state": {"method": "r²SCAN", "program": "dft", "energy_above_hull_meV_per_atom": 50, "magnetic_order": "antiferromagnetic"}, "notes_on_the_results": {"notes": ["The plasma frequency is 5.40 eV in the ab plane and 5.24 along c, with a root mean square of 5.35. On their own k-mesh, these sums have 0.79 states per eV and atom at the Fermi level.", "The resistivity times λ is 8.00 × 10⁻¹⁶ Ω m² in the ab plane and 9.56 along c, with a harmonic mean of 8.46."]}, "run_times": {"this_property": ["r²SCAN single point with band energies, 3 runs (8 atoms, 1,728 k-points, spin-polarised): from 23 s (bands at 165 k-points) to 37 s (bands at 320 k-points) on 16 vCPUs (AMD EPYC), summing to 85 s.", "BoltzTraP2, band interpolation and Boltzmann transport, 2 runs (8 atoms, 16 bands): 10 s (72 irreducible k-points) and 10 s (165 irreducible k-points) on 4 vCPUs (AMD EPYC).", "Together these used 24 vCPU-minutes."]}}